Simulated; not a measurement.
{"formula": "SiPN3", "space_group": "P2_1", "property": "Raman spectrum", "method": {"name": "harmonic modes at Γ, from force constants, Born charges and Raman tensors by perturbation theory in r²SCAN, with Placzek's formula for a powder's areas at 532 nm and 300 K, off resonance", "program": "The DFT code, with our own scripts for the modes, their symmetries and their areas", "known_error": "In our tests on 40 insulators, half of 110 measured Raman lines were met within 1.4%, and nine in ten within 7%; the line of largest area was the one that is measured strongest in 8 of 10 crystals (whose spectra we took from memory), and no efficiency was set against a measured one."}, "notes": ["Strongest means of largest area. Widths aren't calculated, and a narrow line may stand taller.", "Only a few kinds of bond are examined in naming a mode's motion, so it may also stretch others.", "Stability away from Γ wasn't calculated.", "The remaining notes are on the crystal's structure and ground state.", "The gap in r²SCAN is typically 20 to 30% too narrow, by our tests."], "values": {"lines_allowed_by_symmetry": 27, "strongest_line_cm-1": 240, "strongest_line_percent_of_area": 41, "strongest_line_efficiency_1e-9_per_cm_per_sr": 100, "total_efficiency_1e-9_per_cm_per_sr": 240, "lines": [{"frequency_cm-1": 240, "symmetry": "A", "area_percent_of_strongest": 100, "kinetic_energy_and_motion": "N 69%, P 16%"}, {"frequency_cm-1": 250, "symmetry": "B", "area_percent_of_strongest": 2, "kinetic_energy_and_motion": "N 97%"}, {"frequency_cm-1": 266, "symmetry": "A", "area_percent_of_strongest": 37, "kinetic_energy_and_motion": "N 81%"}, {"frequency_cm-1": 297, "symmetry": "A", "area_percent_of_strongest": 3, "kinetic_energy_and_motion": "N 39%, Si 31%, P 29%"}, {"frequency_cm-1": 364, "symmetry": "B", "area_percent_of_strongest": 2, "kinetic_energy_and_motion": "N 82%"}, {"frequency_cm-1": 397, "symmetry": "A", "area_percent_of_strongest": 3, "kinetic_energy_and_motion": "N 65%, Si 21%"}, {"frequency_cm-1": 429, "symmetry": "B", "area_percent_of_strongest": 2, "kinetic_energy_and_motion": "Si 46%, P 28%, N 26%"}, {"frequency_cm-1": 434, "symmetry": "A", "area_percent_of_strongest": 1, "kinetic_energy_and_motion": "N 74%, Si 17%"}, {"frequency_cm-1": 451, "symmetry": "A", "area_percent_of_strongest": 3, "kinetic_energy_and_motion": "Si 45%, P 41%"}, {"frequency_cm-1": 455, "symmetry": "B", "area_percent_of_strongest": "<1", "kinetic_energy_and_motion": "N 71%, Si 17%"}, {"frequency_cm-1": 508, "symmetry": "A", "area_percent_of_strongest": 8, "kinetic_energy_and_motion": "N 62%, Si 20%, P 18%"}, {"frequency_cm-1": 527, "symmetry": "B", "area_percent_of_strongest": 1, "kinetic_energy_and_motion": "N 75%, Si 18%"}, {"frequency_cm-1": 608, "symmetry": "A", "area_percent_of_strongest": "<1", "kinetic_energy_and_motion": "P 51%, Si 32%, N 17%"}, {"frequency_cm-1": 635, "symmetry": "B", "area_percent_of_strongest": 2, "kinetic_energy_and_motion": "Si 52%, P 41%"}, {"frequency_cm-1": 707, "symmetry": "B", "area_percent_of_strongest": "<1", "kinetic_energy_and_motion": "P 55%, Si 39%"}, {"frequency_cm-1": 768, "symmetry": "B", "area_percent_of_strongest": "<1", "kinetic_energy_and_motion": "N 37%, Si 33%, P 30%"}, {"frequency_cm-1": 806, "symmetry": "A", "area_percent_of_strongest": 22, "kinetic_energy_and_motion": "N 54%, Si 25%, P 21%; stretches Si–N and P–N"}, {"frequency_cm-1": 834, "symmetry": "A", "area_percent_of_strongest": 15, "kinetic_energy_and_motion": "N 54%, P 23%, Si 23%; stretches Si–N and P–N"}, {"frequency_cm-1": 866, "symmetry": "B", "area_percent_of_strongest": "<1", "kinetic_energy_and_motion": "N 83%; stretches Si–N and P–N"}, {"frequency_cm-1": 887, "symmetry": "B", "area_percent_of_strongest": "<1", "kinetic_energy_and_motion": "N 74%, P 21%; stretches P–N and Si–N"}, {"frequency_cm-1": 904, "symmetry": "A", "area_percent_of_strongest": 3, "kinetic_energy_and_motion": "N 73%, Si 21%; stretches Si–N"}, {"frequency_cm-1": 934, "symmetry": "A", "area_percent_of_strongest": 3, "kinetic_energy_and_motion": "N 87%; stretches P–N"}, {"frequency_cm-1": 967, "symmetry": "B", "area_percent_of_strongest": 2, "kinetic_energy_and_motion": "N 89%; stretches Si–N and P–N"}, {"frequency_cm-1": 1001, "symmetry": "A", "area_percent_of_strongest": 3, "kinetic_energy_and_motion": "N 85%; stretches P–N and Si–N"}, {"frequency_cm-1": 1008, "symmetry": "B", "area_percent_of_strongest": "<1", "kinetic_energy_and_motion": "N 85%; stretches P–N"}, {"frequency_cm-1": 1328, "symmetry": "B", "area_percent_of_strongest": 1, "kinetic_energy_and_motion": "N 84%; stretches P–N and Si–N"}, {"frequency_cm-1": 1333, "symmetry": "A", "area_percent_of_strongest": 27, "kinetic_energy_and_motion": "N 83%; stretches P–N and Si–N"}], "optical_modes_by_where_symmetry_allows_them": {"Raman and infrared": "14A + 13B"}, "mean_electronic_permittivity": 3.94}, "structure": {"cell": {"a": 5.252, "b": 4.674, "c": 5.253, "beta": 119.66}, "sites": [["Si", "2a", 0.1746, 0, 0.1754], ["P", "2a", 0.4921, 0.4924, 0.1643], ["N", "2a", 0.1667, 0.3537, 0.0698], ["N", "2a", 0.273, 0.9318, 0.5176], ["N", "2a", 0.4145, 0.8385, 0.0685]], "relaxed_in": "r²SCAN", "starting_structure": "a calculated one from the Materials Project"}, "ground_state": {"method": "r²SCAN", "program": "dft", "energy_above_hull_meV_per_atom": 10, "magnetic_order": "none"}, "notes_on_the_results": {"notes": ["For the three strongest lines, the sites with at least 15% of the kinetic energy are: N2 (50%) and P (16%) in the A line at 240 cm⁻¹; N2 (40%), N3 (25%) and N1 (15%) in the A line at 266 cm⁻¹; N2 (81%) in the A line at 1333 cm⁻¹. An element's sites are numbered in the structure's order.", "Polar modes are given at their transverse frequencies, with only the Raman area that is scattered within about 15 cm⁻¹ of those. Their longitudinal and oblique waves scatter at other frequencies, up to 1484 cm⁻¹, and are left out of the lines, the total and the shares."]}, "run_times": {"this_property": ["r²SCAN DFPT Γ-point phonons, permittivity and Born charges with their ground state (10 atoms, 96 k-points, further k-points of its own for the field's response): 18 s on 16 vCPUs (Intel Xeon).", "r²SCAN DFPT Raman tensors and χ⁽²⁾ with their ground state (10 atoms, 36 k-points, 80-point k-mesh for the density and further k-points of its own for the field's response): 35 s on 16 vCPUs (AMD EPYC).", "Together these used 14 vCPU-minutes."]}}